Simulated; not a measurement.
{"formula": "Co(C10H8N2)(C2O4)", "space_group": "C2", "property": "relaxed structure and formation energy", "method": {"name": "r²SCAN+rVV10", "program": "dft", "known_error": "On molecular and organic crystals with hydrogen in our tests, none with a Hubbard U, it put 14 formation energies 0.1 eV per atom below their measured enthalpies, and made volumes 5% too small, on average. Its competing phases and elements may have used one too. Put on one zero, their energies agreed within 0.13 meV per atom in nine of ten, but about one magnetic run in fifty ended in another state."}, "notes": ["The hull is built from a list of measured and predicted phases of these elements, in the same method. Most of those were relaxed by a learned potential and then loosely by DFT, which in a few left the potential's cell as it was.", "In our tests the cohesive energies of 22 transition metals missed by 0.4 eV per atom on average, and a compound carries its elements' errors in proportion.", "The formation energy leaves out zero-point energy, which matters with so much hydrogen.", "An organic compound can lie far above the hull and still keep, since its bonds change only over high barriers.", "A label such as H1 counts that element's sites, in the structure's order.", "The formation energy is relative to N₂ molecules, H₂ molecules, ferromagnetic fcc Co (lower in r²SCAN+rVV10 than its usual form), graphite and O₂ molecules.", "Our list of phases has no other structure of this formula, so none was compared.", "Its gap is called direct or indirect in the zone of the magnetic cell, which is twice as large as the crystal's primitive cell and folds its bands.", "Without a U, the gap in r²SCAN+rVV10 of a compound with moments on an open d shell can be several times too narrow.", "r²SCAN+rVV10 can choose the wrong magnetic order, or give one to a crystal that really has none."], "values": {"formation_energy_eV_per_atom": -0.302, "energy_above_hull_meV_per_atom": 207, "cohesive_energy_eV_per_atom": 5.38, "band_gap_eV": 1.45, "gap_is_direct": true, "least_direct_gap_eV": 1.45, "density_g_per_cm3": 1.54, "volume_Å3_per_atom": 12.13, "magnetic_order": "antiferromagnetic", "kind_of_order_is_decided_in_this_method": true, "net_moment_μB_per_formula_unit": 0.0, "dimensions_of_bonding": 2, "is_polar": false, "nearest_neighbours_Å": {"H–C": 1.08, "C–O": 1.26, "N–C": 1.34, "C–C": 1.38, "Co–O": 2.07}, "neighbours": {"N": "2 C at 1.34 Å (118° apart) and 1 Co at 2.10 Å", "H1, H2, H3 and H4": "1 C at 1.08 to 1.09 Å", "Co": "4 O at 2.07 Å and 2 N at 2.10 Å [CoO₄N₂ octahedron, angles 81 to 99°]", "C1": "2 O at 1.26 Å (126° apart) and 1 C at 1.55 Å", "C2": "3 C (2 at 1.40 and 1 at 1.47 Å)", "C3 and C4": "1 H at 1.08 Å and 2 C at 1.38 to 1.40 Å (C–C–C 119°)", "C5 and C6": "1 H at 1.08 to 1.09 Å, 1 N at 1.34 Å and 1 C at 1.38 Å (N–C–C 123°)", "O1 and O2": "1 C at 1.26 Å and 1 Co at 2.07 Å (C–O–Co 112°)"}, "lowest_mixture_of_other_formulas": [{"formula": "C", "share_of_atoms": 0.407}, {"formula": "(NH4)2CO3·H2O", "space_group": "Pnma", "share_of_atoms": 0.315, "formation_energy_eV_per_atom": -0.855, "structure_is_from": "OQMD"}, {"formula": "NH4CH2O2N", "space_group": "Ibam", "share_of_atoms": 0.204, "formation_energy_eV_per_atom": -0.731, "structure_is_from": "the Materials Project"}, {"formula": "Co3O4", "space_group": "Fd-3m", "share_of_atoms": 0.065, "formation_energy_eV_per_atom": -1.409, "structure_is_from": "the Materials Project"}, {"formula": "Co", "share_of_atoms": 0.009}], "energy_above_that_mixture_meV_per_atom": 207}, "structure": {"cell": {"a": 15.517, "b": 5.387, "c": 10.79, "beta": 133.45}, "sites": [["N", "4c", 0.1863, 0, 0.187], ["H", "4c", 0.0835, 0.601, 0.7768], ["H", "4c", 0.0866, 0.4012, 0.3928], ["H", "4c", 0.1934, 0.9078, 0.3791], ["H", "4c", 0.1966, 0.093, 0.0122], ["Co", "2a", 0, 0.9991, 0], ["C", "4c", 0.001, 0.499, 0.0728], ["C", "4c", 0.0653, 0.5009, 0.5652], ["C", "4c", 0.1287, 0.554, 0.7361], ["C", "4c", 0.1305, 0.4478, 0.5225], ["C", "4c", 0.2468, 0.9497, 0.3509], ["C", "4c", 0.2485, 0.0512, 0.1456], ["O", "4c", 0.0021, 0.2917, 0.127], ["O", "4c", 0.0023, 0.7065, 0.1271]], "relaxed_in": "r²SCAN+rVV10", "before_relaxation": {"source": "a measured one from the Crystallography Open Database", "space_group": "Imm2", "cell": {"a": 10.977, "b": 11.402, "c": 5.403}, "sites": [["N", "4d", 0, 0.1888, 0], ["H", "8e", 0.1778, 0.2041, 0], ["H", "8e", 0.1784, 0.4031, 0], ["Co", "2a", 0, 0, 0], ["C", "4c", 0.072, 0, 0.485], ["C", "4d", 0, 0.4347, 0], ["C", "8e", 0.1017, 0.2501, 0], ["C", "8e", 0.1058, 0.3711, 0], ["O", "4c", 0.1219, 0, 0.7018], ["O", "4c", 0.1245, 0, 0.2888]]}}, "measured": ["The calculation began from the structure of COD 7027226 (Zheng et al., Journal of the Chemical Society, Dalton Transactions, 1999, doi:10.1039/a809738k)."], "notes_on_the_results": {"notes": ["DFT reaches this structure both by itself and after a learned potential has taken the relaxation's first steps. No distortion of lower symmetry was looked for, except any that an order of spins or orbitals brings, so the crystal may be unstable against one.", "The crystal's structure is within 0.1 Å of space group I222.", "The crystal's relaxation began in space group Imm2 with 27 atoms in the primitive cell, and didn't keep that symmetry.", "The strongest bonds, judged by their lengths, form layers, and the shortest contact between those is H–O at 2.25 Å. Between atoms other than H it is C–O at 3.33 Å."]}, "run_times": {"relaxation_and_ground_state": ["The learned potential PET-OMat, first guess at the structure, which DFT may not use (27 atoms): 10 s on 4 vCPUs (AMD EPYC).", "r²SCAN+rVV10 single point (27 atoms, 24 k-points, spin-polarised): 72 s on 4 vCPUs (AMD EPYC).", "r²SCAN+rVV10 single point, 2 runs (spin-polarised): 36 s (27 atoms, 45 k-points) and 58 s (54 atoms, 12 k-points, light settings) on 16 vCPUs (AMD EPYC).", "r²SCAN+rVV10 relaxation, 10 runs: from 13 s (27 atoms, 45 k-points, spin-polarised, 5 steps) to 1.8 min (54 atoms, 25 k-points, spin-polarised, 14 steps) on 16 vCPUs (AMD EPYC), summing to 7.8 min.", "r²SCAN+rVV10 relaxation (27 atoms, 24 k-points, spin-polarised, 8 steps): 1.7 min on 16 vCPUs (AMD EPYC).", "r²SCAN+rVV10 single point, 3 runs (27 atoms, 24 k-points, light settings): from 13 s to 21 s (spin-polarised) on 4 vCPUs (AMD EPYC), summing to 53 s.", "r²SCAN+rVV10 single point, 3 runs (54 atoms, 12 k-points, spin-polarised, light settings): 13 to 18 s each on 16 vCPUs (AMD EPYC), summing to 48 s.", "r²SCAN+rVV10 single point with band energies, 2 runs (54 atoms, 80 k-points, spin-polarised): 78 s (bands at 20 k-points) and 2.1 min (bands at 38 k-points) on 16 vCPUs (AMD EPYC).", "Together these used 4.2 vCPU-hours."]}}